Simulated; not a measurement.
{"material": "amorphous Ta₀.₉Sn₀.₁O₂.₄₅ on GaN", "family": "amorphous insulators on GaN and silicon carbide", "design": {"channel": "GaN", "host": "Ta", "guest": "Sn", "share": 0.1, "nitrogen": 0}, "what": "one cell of amorphous Ta₀.₉Sn₀.₁O₂.₄₅", "formula": "Sn3Ta26O71", "method": "Quenched from the melt with the learned potential PET-MAD, which also gave the vibrations, and relaxed with its cell in r²SCAN (our DFT code). The gap with vibrations is from one snapshot, so its difference from the gap at rest is noisy. A gap is at Γ. It passes over one filled level for every 20 anions, and up to as many empty ones that are spread over fewer than ten atoms. The optical permittivity is from r²SCAN in VASP.", "check_against_measurements": {"summary": "Barriers for holes were compared with 18 photoemission values from three groups, mostly of simple oxides on GaN. A change of insulator within one group's values was 0.63 eV off, against 1.03 eV for predicting no change, but among the metal oxides alone it was hardly better than predicting no change. Barriers for electrons failed the same check (1.6 eV off, no better than no change), and oxynitrides, the interface's own dipole and the other properties are unchecked.", "properties": {"barrier for holes": {"bar": "missed, with an error in a change of 0.63 eV, where 0.5 was allowed and predicting no change gives 1.03", "least_change_taken_as_resolved": "0.65 eV"}}, "failed": {"barrier for electrons": "an error in a change of 1.63 eV, against a bar of 0.50 and 1.60 for predicting no change"}}, "known_limit": "Against 12 measured cases on GaN and SiC, ten of this method's conduction edges were within about 0.8 eV, as often high as low. MgO's was about 3 eV too low, and that of an oxide of Al and Ti 1.5 eV too high. So a change in the barrier for electrons between insulators was no better than predicting none.", "caveats": ["By our own rule, a cell is partly crystallised if its cations' strongest Bragg peak is over half a perfect crystal's. Glassy ones have 0.15 to 0.4 of it, and some lie between.", "The hybrid's gaps of these glasses can miss those of real films by about 2 eV either way. Silica's is 9.9 eV against a measured 8.9 (Afanas'ev and Stesmans, 2000), and MgO's barriers on GaN are 2.3 eV for holes and 0.1 for electrons, against a measured 1.2 and 2.8 (Supardan and colleagues, 2019)."], "quench_ps": 13.8, "partly_crystallised": false, "density_g_cm3": 6.902, "optical_permittivity_zz": 4.021, "gap_ev": {"r2scan": 3.527, "hse06": 4.622, "dielectric_dependent_pbe0": 5.369, "dielectric_dependent_pbe0_with_vibrations": 4.757}, "cations": {"Sn": {"anions_around": 5.0, "median_bond_angstrom": 2.002}, "Ta": {"anions_around": 5.731, "median_bond_angstrom": 1.952}}, "largest_force_left_ev_angstrom": 0.04, "structure_from_learned_potential": {"lattice_angstrom": [[11.434, 0.0, 0.0], [0.0, 11.434, 0.0], [0.0, 0.0, 11.434]], "sites_fractional": [["Sn", 0.7626, 0.4123, 0.8617], ["Ta", 0.8536, 0.1791, 0.6593], ["Sn", 0.0155, 0.7674, 0.5064], ["Ta", 0.0745, 0.8144, 0.9283], ["Ta", 0.3731, 0.6635, 0.8483], ["O", 0.9756, 0.0694, 0.7027], ["O", 0.9486, 0.9347, 0.1466], ["Ta", 0.9488, 0.0964, 0.132], ["O", 0.9876, 0.286, 0.6714], ["O", 0.3587, 0.2363, 0.4519], ["O", 0.0215, 0.8085, 0.3389], ["O", 0.1013, 0.1692, 0.1264], ["O", 0.4109, 0.8806, 0.073], ["Ta", 0.5247, 0.2544, 0.367], ["O", 0.9378, 0.6352, 0.5987], ["O", 0.7122, 0.0045, 0.8686], ["O", 0.684, 0.2701, 0.3211], ["O", 0.587, 0.6491, 0.1906], ["O", 0.2665, 0.5555, 0.9141], ["O", 0.0095, 0.7333, 0.0516], ["O", 0.6415, 0.8898, 0.4268], ["O", 0.2447, 0.7747, 0.9337], ["Ta", 0.9327, 0.498, 0.1093], ["O", 0.1455, 0.9586, 0.9846], ["Ta", 0.4818, 0.4646, 0.6018], ["O", 0.8596, 0.8481, 0.5184], ["Ta", 0.7812, 0.8514, 0.8609], ["Ta", 0.9344, 0.7742, 0.2098], ["O", 0.2098, 0.171, 0.7394], ["O", 0.3004, 0.3246, 0.0661], ["O", 0.2317, 0.1159, 0.3239], ["O", 0.7828, 0.5679, 0.0832], ["O", 0.0986, 0.4913, 0.7537], ["O", 0.3269, 0.0745, 0.0782], ["O", 0.8368, 0.449, 0.4208], ["Ta", 0.3943, 0.2077, 0.7687], ["Ta", 0.6154, 0.7533, 0.3255], ["O", 0.3911, 0.0454, 0.8472], ["O", 0.3988, 0.9788, 0.3136], ["O", 0.4408, 0.2013, 0.2313], ["Ta", 0.206, 0.4107, 0.9659], ["O", 0.1799, 0.7023, 0.4744], ["O", 0.7826, 0.7727, 0.2519], ["O", 0.8436, 0.1263, 0.0157], ["O", 0.4273, 0.8386, 0.8493], ["Ta", 0.9593, 0.588, 0.7783], ["Ta", 0.1794, 0.2608, 0.426], ["Ta", 0.672, 0.1526, 0.9496], ["O", 0.7361, 0.8073, 0.7123], ["O", 0.8798, 0.1441, 0.2673], ["Ta", 0.4793, 0.9962, 0.1691], ["O", 0.8966, 0.3683, 0.1975], ["O", 0.59, 0.0907, 0.0753], ["Ta", 0.134, 0.3309, 0.7233], ["O", 0.3382, 0.9081, 0.531], ["O", 0.5365, 0.2049, 0.8588], ["O", 0.8564, 0.6891, 0.855], ["O", 0.397, 0.0877, 0.6367], ["O", 0.3053, 0.3416, 0.8201], ["Ta", 0.3589, 0.0642, 0.4515], ["Ta", 0.6381, 0.6379, 0.0319], ["O", 0.8347, 0.4838, 0.7089], ["O", 0.9187, 0.4785, 0.92], ["O", 0.467, 0.3106, 0.6601], ["O", 0.0985, 0.3112, 0.8941], ["O", 0.3711, 0.5654, 0.5272], ["Ta", 0.261, 0.1998, 0.1745], ["O", 0.2233, 0.3316, 0.2847], ["Ta", 0.3103, 0.9393, 0.9526], ["O", 0.5174, 0.4001, 0.4453], ["O", 0.6466, 0.53, 0.9025], ["O", 0.9631, 0.6056, 0.2271], ["O", 0.0178, 0.2727, 0.4016], ["O", 0.6919, 0.7865, 0.9869], ["O", 0.7663, 0.2491, 0.7801], ["O", 0.2233, 0.9378, 0.7669], ["O", 0.0709, 0.7157, 0.7933], ["O", 0.1876, 0.1037, 0.5241], ["O", 0.7108, 0.3076, 0.9907], ["Ta", 0.1302, 0.0293, 0.6646], ["Ta", 0.8506, 0.2983, 0.3548], ["Sn", 0.7828, 0.553, 0.5452], ["O", 0.4348, 0.549, 0.7464], ["O", 0.632, 0.5155, 0.6215], ["O", 0.5292, 0.1107, 0.444], ["O", 0.0957, 0.4756, 0.0698], ["O", 0.4557, 0.7393, 0.3892], ["O", 0.6939, 0.6626, 0.4424], ["O", 0.819, 0.2359, 0.5124], ["Ta", 0.4052, 0.9219, 0.7006], ["Ta", 0.3356, 0.7239, 0.5062], ["O", 0.9374, 0.9023, 0.8797], ["Ta", 0.7156, 0.9012, 0.5702], ["O", 0.1945, 0.3527, 0.5665], ["O", 0.5522, 0.9024, 0.6447], ["O", 0.4779, 0.6511, 0.9699], ["O", 0.3518, 0.7485, 0.6746], ["O", 0.0892, 0.8958, 0.5848], ["O", 0.5883, 0.8887, 0.2149], ["O", 0.7511, 0.0506, 0.6218]]}, "structure_after_r2scan": {"lattice_angstrom": [[11.3, 0.018, 0.148], [0.018, 11.596, -0.022], [0.148, -0.022, 11.38]], "sites_fractional": [["Sn", 0.7646, 0.4138, 0.8653], ["Ta", 0.8464, 0.1831, 0.6575], ["Sn", 0.0167, 0.7694, 0.5037], ["Ta", 0.0778, 0.8139, 0.9223], ["Ta", 0.376, 0.6649, 0.8484], ["O", 0.9686, 0.0719, 0.6995], ["O", 0.9395, 0.9359, 0.148], ["Ta", 0.9479, 0.0953, 0.1295], ["O", 0.9827, 0.2862, 0.6754], ["O", 0.3557, 0.2295, 0.4551], ["O", 0.0312, 0.8122, 0.335], ["O", 0.1027, 0.1652, 0.1254], ["O", 0.4142, 0.8748, 0.0731], ["Ta", 0.5176, 0.2545, 0.3667], ["O", 0.9383, 0.6381, 0.5985], ["O", 0.7177, 0.0103, 0.8662], ["O", 0.6825, 0.2736, 0.3284], ["O", 0.5879, 0.6498, 0.1931], ["O", 0.2706, 0.5545, 0.9137], ["O", 0.0101, 0.7358, 0.048], ["O", 0.64, 0.8882, 0.4254], ["O", 0.2474, 0.7727, 0.9364], ["Ta", 0.9348, 0.5041, 0.1118], ["O", 0.1456, 0.953, 0.9934], ["Ta", 0.479, 0.4582, 0.6019], ["O", 0.8606, 0.8494, 0.5096], ["Ta", 0.7853, 0.8573, 0.8594], ["Ta", 0.94, 0.7766, 0.21], ["O", 0.2049, 0.1695, 0.7407], ["O", 0.2999, 0.3198, 0.0619], ["O", 0.232, 0.1143, 0.3233], ["O", 0.7881, 0.5799, 0.0835], ["O", 0.1012, 0.4889, 0.7513], ["O", 0.3317, 0.0699, 0.0805], ["O", 0.8434, 0.4544, 0.4178], ["Ta", 0.3936, 0.2037, 0.7674], ["Ta", 0.6187, 0.7499, 0.3294], ["O", 0.387, 0.0434, 0.8462], ["O", 0.3963, 0.9737, 0.3098], ["O", 0.4386, 0.2099, 0.2296], ["Ta", 0.2095, 0.4102, 0.9639], ["O", 0.1783, 0.6994, 0.4752], ["O", 0.7875, 0.7678, 0.2602], ["O", 0.8449, 0.1308, 0.0136], ["O", 0.4284, 0.8402, 0.8485], ["Ta", 0.9632, 0.5902, 0.7772], ["Ta", 0.1762, 0.2563, 0.4271], ["Ta", 0.6732, 0.1554, 0.9495], ["O", 0.7397, 0.8149, 0.7112], ["O", 0.8778, 0.1507, 0.264], ["Ta", 0.4851, 0.9858, 0.1675], ["O", 0.8935, 0.3762, 0.1993], ["O", 0.5926, 0.0877, 0.076], ["Ta", 0.1303, 0.3283, 0.7241], ["O", 0.3347, 0.906, 0.5324], ["O", 0.5333, 0.2008, 0.8605], ["O", 0.8617, 0.6966, 0.8525], ["O", 0.3938, 0.084, 0.6356], ["O", 0.3064, 0.3391, 0.8172], ["Ta", 0.3566, 0.0592, 0.4492], ["Ta", 0.6403, 0.6441, 0.0325], ["O", 0.8353, 0.4877, 0.7113], ["O", 0.9204, 0.4835, 0.9199], ["O", 0.4689, 0.3037, 0.6565], ["O", 0.0964, 0.3148, 0.8966], ["O", 0.3698, 0.5657, 0.5325], ["Ta", 0.2624, 0.1979, 0.1727], ["O", 0.2197, 0.3264, 0.2851], ["Ta", 0.3117, 0.9374, 0.9567], ["O", 0.5015, 0.4011, 0.4398], ["O", 0.6499, 0.5331, 0.9066], ["O", 0.9694, 0.6094, 0.2288], ["O", 0.0126, 0.2656, 0.4061], ["O", 0.693, 0.792, 0.9864], ["O", 0.7613, 0.251, 0.7844], ["O", 0.2158, 0.9353, 0.7726], ["O", 0.0806, 0.7118, 0.789], ["O", 0.182, 0.0996, 0.5249], ["O", 0.7066, 0.3099, 0.9935], ["Ta", 0.125, 0.0276, 0.6676], ["Ta", 0.8493, 0.3026, 0.3542], ["Sn", 0.7858, 0.5519, 0.5468], ["O", 0.4405, 0.5497, 0.7459], ["O", 0.6349, 0.4928, 0.6137], ["O", 0.5258, 0.106, 0.4349], ["O", 0.0989, 0.476, 0.071], ["O", 0.4558, 0.7377, 0.3913], ["O", 0.6912, 0.6628, 0.4526], ["O", 0.8101, 0.2511, 0.5184], ["Ta", 0.4016, 0.9213, 0.7003], ["Ta", 0.3344, 0.7202, 0.5093], ["O", 0.9443, 0.9067, 0.8733], ["Ta", 0.7159, 0.9042, 0.5669], ["O", 0.1939, 0.3496, 0.5657], ["O", 0.5522, 0.904, 0.6445], ["O", 0.4804, 0.6577, 0.9692], ["O", 0.3525, 0.7486, 0.677], ["O", 0.0845, 0.8936, 0.591], ["O", 0.5944, 0.8822, 0.2141], ["O", 0.7498, 0.0542, 0.6109]]}, "run_times": ["r²SCAN and HSE06 on the channel's crystal in our DFT code (4 atoms): 11 s on 16 vCPUs (Intel Xeon).", "melt, quench and vibrations of the glass with PET-MAD, 6 runs (100 atoms): 911 to 2,819 s each on 4 vCPUs (AMD EPYC, Intel Xeon).", "r²SCAN relaxation of the glass in our DFT code, 6 runs (100 atoms): 251 to 577 s each on 16 vCPUs (Intel Xeon).", "levels of the glass in our DFT code, once with HSE06 and twice with dielectric-dependent PBE0, 6 runs (100 atoms): 369 to 763 s each on 16 vCPUs (Intel Xeon).", "melt and quench of the insulator on the channel with PET-MAD, 10 runs (284 atoms): 1,287 to 4,388 s each on 16 vCPUs (AMD EPYC).", "r²SCAN relaxation of the stack in our DFT code, 10 runs (374 atoms): 562 to 1,865 s each on 16 vCPUs (Intel Xeon)."]}